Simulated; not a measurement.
{"formula": "Ni2Si", "space_group": "Pnma", "property": "relaxed structure and ground state", "method": {"name": "r²SCAN", "program": "ABINIT 10.8.3", "in_general": "The crystal is relaxed with density functional theory in ABINIT, a plane-wave PAW code, using r²SCAN, a meta-GGA functional, with spin. DFT starts from a learned potential's guess (PET-MAD or PET-OMat) where that lies near the starting structure, and from the starting structure too where the guess goes far. A few collinear magnetic orders are tried wherever a moment survives, and the relaxation keeps the starting symmetry unless such an order lowers it. All this is at 0 K, for perfectly ordered crystals, without zero-point energy, spin–orbit coupling, a Hubbard U or long-range dispersion forces. ABINIT's PAW files are the JTH set, which was made with PBE."}, "structure": {"cell": {"a": 4.958, "b": 3.698, "c": 7.002}, "sites": [["Ni", "4c", 0.0413, 0.25, 0.2045], ["Ni", "4c", 0.1697, 0.25, 0.5601], ["Si", "4c", 0.2117, 0.25, 0.8855]], "relaxed_in": "r²SCAN", "starting_structure": "a measured one from the Crystallography Open Database", "before_relaxation": {"space_group": "Pnma", "cell": {"a": 4.99, "b": 3.72, "c": 7.06}, "sites": [["Ni", "4c", 0.042, 0.25, 0.203], ["Ni", "4c", 0.175, 0.25, 0.563], ["Si", "4c", 0.237, 0.25, 0.886]]}}, "values": {"volume_Å3_per_atom": 10.7, "density_g_per_cm3": 7.53, "formation_energy_eV_per_atom": -0.524, "band_gap_eV": 0.0, "magnetic_order": "none"}, "measured": ["Measured at an unlisted temperature: a = 4.990 Å, b = 3.720 Å and c = 7.060 Å (Toman, Acta Crystallographica 5, 329, 1952; COD 2310985). The relaxed volume is 2.0% smaller. In the measured cell, the relaxed fractional coordinates put every atom within 0.13 Å of its measured place."], "notes_on_the_results": {"notes": ["Relaxed Ni₂Si: space group Pnma, 12 atoms in the primitive cell, 10.70 Å³ per atom, 7.53 g/cm³", "Neighbours: Ni1 has 5 Si (2 at 2.32, 1 at 2.39 and 2 at 2.55 Å) and 8 Ni at 2.55 to 2.69 Å. Ni2 has 5 Si (3 at 2.29, 1 at 2.30 and 1 at 2.71 Å) and 8 Ni at 2.55 to 2.69 Å. Si has 10 Ni at 2.29 to 2.71 Å. The shortest Si–Si distance is 3.12 Å.", "Formation energy: −0.524 eV per atom, from ferromagnetic fcc Ni (space group Fm-3m) and Si (space group Fd-3m).", "Magnetism: no moments. No lower state came from starting with parallel spins.", "Band gap (r²SCAN): none, so it is a metal. The density of states at the Fermi level, averaged over about 0.1 eV, is 0.46 per eV per atom."]}, "run_times": {"this_calculation": ["ABINIT, r²SCAN single point, 5 runs (12 atoms): from 4.2 min (200 k-points, light settings) to 13 min (200 k-points, spin-polarised, light settings) on 16 vCPUs (AMD EPYC), summing to 39 min.", "The learned potential PET-OMat, finite-difference Hessian to precondition DFT's relaxation, 2 runs (12 atoms): 10 to 11 s each on 4 vCPUs (AMD EPYC).", "ABINIT, r²SCAN relaxation, 2 runs (12 atoms): 12 min (360 k-points, 2 steps) and 14 min (144 k-points, 3 steps) on 16 vCPUs.", "ABINIT, r²SCAN single point with band energies (12 atoms, 336 k-points, bands at 180 k-points): 9.1 min on 16 vCPUs (AMD EPYC).", "Together these used 20 vCPU-hours."]}}